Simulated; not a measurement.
{"formula": "Ca3Au2Sb2", "space_group": "C2/m", "property": "plasma frequency and Fermi velocity", "method": {"name": "r²SCAN+rVV10", "program": "The DFT code and BoltzTraP2 26.3.1", "known_error": "In our tests on 28 metals, its plasma frequencies missed the measured ones by 13% in the median and were mostly too high, most of all in the magnets Fe and FeSn, at 1.7 and 2.6 times the measured."}, "notes": ["BoltzTraP2 interpolated the bands from 349 irreducible k-points. The sums over the Fermi surface are at 300 K, without spin–orbit coupling. The plasma frequency is Drude's, unscreened. All electrons are taken to have one mean free path λ, which isn't calculated. Correlations that make electrons heavier are left out."], "structure": {"cell": {"a": 11.222, "b": 4.519, "c": 7.604, "beta": 108.05}, "sites": [["Ca", "2a", 0, 0, 0], ["Ca", "4i", 0.1606, 0, 0.648], ["Au", "4i", 0.3219, 0, 0.0542], ["Sb", "4i", 0.4443, 0, 0.6727]], "relaxed_in": "r²SCAN+rVV10", "starting_structure": "a calculated one from the Alexandria database"}, "values": {"plasma_frequency_eV": 3.54, "rms_fermi_velocity_1e5_m_per_s": 6.32, "resistivity_times_mean_free_path_1e-16_ohm_m2": 27.5, "lowest_plasma_frequency_eV": 1.7, "highest_plasma_frequency_eV": 4.92, "resistivity_times_mean_free_path_along_best_axis_1e-16_ohm_m2": 15.2, "resistivity_times_mean_free_path_along_worst_axis_1e-16_ohm_m2": 80.1}, "ground_state": {"method": "r²SCAN+rVV10", "program": "dft", "energy_above_hull_meV_per_atom": 59, "magnetic_order": "none"}, "notes_on_the_results": {"notes": ["The plasma frequency is 4.92 eV at 21° from [10−1], 3.25 along b and 1.70 along [101], with a root mean square of 3.54. On their own k-mesh, these sums have 0.32 states per eV and atom at the Fermi level.", "The resistivity times λ is 15.2 × 10⁻¹⁶ Ω m² at 21° from [10−1], 32.5 along b and 80.1 along [101], with a harmonic mean of 27.5."]}, "run_times": {"this_property": ["r²SCAN+rVV10 single point with band energies, 3 runs (7 atoms, 240 k-points): from 9 s (bands at 128 k-points) to 17 s (bands at 320 k-points) on 16 vCPUs (AMD EPYC), summing to 37 s.", "BoltzTraP2, band interpolation and Boltzmann transport, 2 runs (7 atoms, 3 bands): 4 s (128 irreducible k-points) and 4 s (349 irreducible k-points) on 4 vCPUs (AMD EPYC).", "Together these used 10 vCPU-minutes."]}}